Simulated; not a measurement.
{"formula": "Mg6TiO8", "space_group": "Fm-3m", "property": "quasiparticle band gap", "method": {"name": "G₀W₀ from r²SCAN with the DFT code's correction for the incomplete basis, without phonons or spin–orbit coupling", "program": "The DFT code, with the basis correction from", "known_error": "In our tests on 28 compounds of Ti, V or Cr, G₀W₀ from r²SCAN with the basis correction and the self-energy's diagonal alone missed 9 measured band gaps by 0.3 eV on average (by 6% in the median) and by 0.9 at worst, and was too wide in 7 and too narrow in 2. It lay from 0.27 eV below to 2.61 eV above the 19 measured optical gaps, which excitons can lower, and differed from them by 32% in the median. Spin–orbit coupling was included in 24 of those tests."}, "notes": ["Excitons absorb light below this gap: by some tens of meV in a covalent semiconductor, by up to several tenths of an eV in an oxide, and by 1 to 4 eV where molecular ions or separate groups, such as NO₂⁻ or VO₄³⁻, hold them.", "Coordinates of k are in the reciprocal axes of the conventional cell."], "structure": {"cell": {"a": 8.427}, "sites": [["Mg", "24d", 0, 0.25, 0.25], ["Ti", "4a", 0, 0, 0], ["O", "8c", 0.25, 0.25, 0.25], ["O", "24e", 0.2319, 0, 0]], "relaxed_in": "r²SCAN", "starting_structure": "a calculated one, made by putting other elements into a structure from the Materials Project or the Crystallography Open Database and relaxing it with the learned potential PET-OMat"}, "values": {"band_gap_eV": 6.48, "gap_type": "indirect, but nearly direct", "valence_top_at": "near k = (0.24, 0.24, 0.05)", "conduction_bottom_at": "X", "least_direct_gap_eV": 6.52, "least_direct_gap_at": "Γ", "numerical_error_eV": 0.25, "quasiparticle_weight_at_valence_top": 0.78, "quasiparticle_weight_at_conduction_bottom": 0.76, "gap_between_the_same_states_in_r²SCAN_eV": 4.13, "gap_between_the_same_states_with_bare_exchange_eV": 17.2}, "ground_state": {"method": "r²SCAN", "program": "dft", "energy_above_hull_meV_per_atom": 32, "band_gap_eV": 4.13, "magnetic_order": "none"}, "notes_on_the_results": {"notes": ["Other k-points, in another valley or along a flat band, lie so near an edge in energy that whether the gap is direct is too close to tell. Taken at face value, the valence band is 0.02 eV lower at Γ than at a point near k = (0.24, 0.24, 0.05), and the conduction band is 0.01 eV higher at a point near k = (0.57, 0, 0) than at X.", "On 64 k-points, with the screening and the empty bands cut off at 100 eV, G₀W₀'s gap is an unconverged 6.55 eV between the final edge states. Extrapolating the mesh, from 16 and 64 points, changes that by 0.00 eV. The DFT code's own correction for the incomplete basis, taken from two further runs on that finer mesh, one without it and one with it and with the program's own choice of bands and screening cutoff, changes it by −0.06 eV. An edge lies between the mesh's points, where the correction is interpolated. The numerical error is about ±0.25 eV, mostly from the basis. The basis's share of that error isn't measured for this crystal, but is taken as 40% of the correction, and at least 0.25 eV.", "The compact d levels of Ti converge very slowly with the basis in GW, so where they form a band edge, the gap rests on the DFT code's correction for that basis, and may be off by a few tenths of an eV. Its accuracy isn't established for Ti, where the error may be larger.", "As is usual, this G₀W₀ takes only the self-energy's diagonal, and linearises the quasiparticle equation. The weights Z are from the runs without the basis correction.", "The DFT code gives the quasiparticle levels and their correction for the basis, and our own scripts extrapolate them in k-points and interpolate them onto a denser mesh of k-points."]}, "run_times": {"this_property": ["G₀W₀@r²SCAN quasiparticle energies with their ground state, 2 runs (15 atoms, 400 bands, 100 eV screening cutoff): 14 s (16 k-points) and 42 s (4×4×4 k-mesh) on 4 vCPUs (Intel Xeon).", "r²SCAN single point with band energies (15 atoms, 4×4×4 k-mesh, bands at 4 k-points): 4 s on 4 vCPUs (AMD EPYC 9R45).", "G₀W₀@r²SCAN quasiparticle energies without the basis correction, with their ground state (15 atoms, 4×4×4 k-mesh, 400 bands, 100 eV screening cutoff): 24 s on 4 vCPUs (Intel Xeon).", "G₀W₀@r²SCAN quasiparticle energies with the basis correction, with their ground state (15 atoms, 4×4×4 k-mesh, 285 bands, 100 eV screening cutoff): 26 s on 4 vCPUs (Intel Xeon).", "Together these used 7.3 vCPU-minutes."]}}